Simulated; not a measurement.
{"formula": "Rb3Dy2ErO6", "space_group": "C2/m", "property": "effective masses", "method": {"name": "r²SCAN without spin–orbit coupling or phonons, as the bare bands' conductivity masses, averaged over each edge's carriers at 300 K", "program": "Our DFT code and BoltzTraP2 26.3.1", "known_error": "We have no test with 4f electrons in the core, and in our tests against HSE06 with spin–orbit coupling, r²SCAN's mean masses were 8% off for the electrons of 12 semiconductors and 13% off for the holes of nine, which were mostly too light."}, "notes": ["A carrier's mass is the harmonic mean over directions.", "The distance to the next band is the least at one k-point, among the states within 0.1 eV of the edge.", "Real 4f levels, which are left out, can lie within the gap, and then take the place of a band edge.", "Coordinates of k are in the reciprocal axes of the conventional cell.", "The remaining notes are on the crystal's structure and ground state.", "Dy and Er are calculated as trivalent, with their 4f electrons held in the core, so those moments and levels are left out. Their PAW files are pslibrary's, regenerated with an added f projector that was set by agreement with VASP.", "The gap in r²SCAN is usually too narrow, but the 4f levels that are left out, above all Pr's and Tb's, can really lie inside a wide gap, and make the real one narrower still."], "values": {"electron_mass_mₑ": 0.58, "electron_masses_by_direction_mₑ": {"along b": 0.55, "along a": 0.55, "normal to the ab plane": 0.64}, "electron_density_of_states_mass_mₑ": 1.3, "effective_density_of_conduction_states_at_300_K_per_cm3": 3.7e+19, "conduction_bottom_at": "zone-boundary point k = (0, 1, 0)", "distance_to_the_next_conduction_band_eV": 0.91, "hole_mass_mₑ": 2.2, "hole_masses_by_direction_mₑ": {"along a": 1.8, "along b": 1.9, "normal to the ab plane": 3.5}, "hole_density_of_states_mass_mₑ": 6.7, "effective_density_of_valence_states_at_300_K_per_cm3": 4.4e+20, "valence_top_at": "Γ", "distance_to_the_next_valence_band_eV": 0.0}, "structure": {"cell": {"a": 5.999, "b": 10.391, "c": 6.804, "beta": 107.09}, "sites": [["Rb", "2a", 0, 0, 0], ["Rb", "4g", 0, 0.3335, 0], ["Dy", "4h", 0, 0.1667, 0.5], ["Er", "2d", 0, 0.5, 0.5], ["O", "4i", 0.2279, 0, 0.6752], ["O", "8j", 0.2236, 0.3348, 0.6752]], "relaxed_in": "r²SCAN", "starting_structure": "a calculated one from the Alexandria database"}, "ground_state": {"method": "r²SCAN", "program": "our DFT code", "energy_above_hull_meV_per_atom": 2, "magnetic_order_without_4f_moments": "none"}, "notes_on_the_results": {"notes": ["Two bands meet at the valence top, to within 5 meV.", "The interpolation failed our checks on a uniform k-mesh of 294 points, so these masses are from one of 800, with any finer points near the band edges."]}, "run_times": {"this_property": ["Our DFT code, r²SCAN single point with band energies, 10 runs (12 atoms, 48 k-points): from 4 s (bands at 88 k-points) to 30 s (bands at 320 k-points) on 16 vCPUs, summing to 2.5 min.", "BoltzTraP2, band interpolation and Boltzmann transport (12 atoms, 8 bands, 587 irreducible k-points): 11 s on 4 vCPUs (AMD EPYC).", "BoltzTraP2, band interpolation and Boltzmann transport (12 atoms, 8 bands, 1,729 irreducible k-points): 24 s on 32 vCPUs (AMD EPYC).", "Together these used 54 vCPU-minutes."]}}